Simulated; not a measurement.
{"subject": "A step of wet etching: the Si–O bond of SiF₃–OSi(OH)₃, attacked in water by OH⁻, with 6 further water molecules", "context": "The cluster is a free molecule that stands for one site of SiO₂, with no lattice to hold it. The etchant is met in TMAH, KOH and ammonia baths. Clusters and etchants are crossed systematically, so this needn't be a workable etch, and one step's rate isn't a film's etch rate.", "cluster_smiles": "O[Si](O)(O)[O:2][Si:1](F)(F)F", "etchant_smiles": "[OH-:3]", "numbered_atoms": "1 is the centre, 2 leaves it, and 3 or an atom like it attacks. Protons on N, O, S and halogens are free to move, so the names are of the starting forms.", "total_charge": -1, "method": {"search": "A learned potential (OrbMol-v2), with a correction for the solvent that we fitted to DFT, searched at random for the complexes, intermediates and saddles, with protons passing directly or by way of the other molecules. It kept only paths on which the named etchant breaks the named bond, though a water may bind the centre too, and which leave the cluster's other bonds whole. So an attack by another of the molecules, on another bond or on a capping group may be faster. Most of that search ran on a quicker network that we taught to copy the potential, which then refined the lowest. All structures are closed shells, so no path by way of radicals, or of the solid's own electrons and holes, was searched.", "structures_and_vibrations": "B3LYP-D4 in PySCF, in a C-PCM continuum of water with SMD's radii (but at least 2 Å for metals), then converged the lowest candidates, followed each saddle downhill to both its ends by relaxations in short steps, and gave the vibrations, by differences of its forces. Its basis is def2-SVP on H to F, and def2-TZVP on heavier atoms without the main groups' f functions, with diffuse functions on N, chalcogens and halogens. Every structure, vibration and energy here is from DFT or beyond. ", "energies": "Final energies are single points by PySCF, in the def2-TZVPD basis with density fitting, in SMD's continuum of water at 25 °C, with SMD18's radii for Br and I and at least 2 Å for each metal. Elements past Kr have def2's scalar-relativistic core potentials, and there is no other relativity, no spin–orbit coupling and no counterpoise correction. The second continuum is C-PCM, with 1.2 times the van der Waals radii (1.32 Å for H, and at least 2.4 Å for metals) and no surface tensions. The values in a vacuum are on the same structures. There most ions with two or more negative charges don't bind their last electrons, which only the basis holds in. CCSD(T) is a composite estimate of its basis limit in a vacuum, with ωB97M-V's solvation energy added: Hartree–Fock in quadruple zeta, MP2's correlation extrapolated from triple and quadruple zeta (both by PySCF), and Psi4's DLPNO-CCSD(T) less its local MP2 in triple zeta, with its normal cut-offs, but for a tight one on pairs and looser ones on triples. The bases are jun-cc-pV(n+d)Z for H, B to F and Al to Cl, cc-pwCVnZ for the d block, and aug-cc-pwCVnZ less its highest diffuse shell for the heavier p block, with core potentials from Cu on. The d block's outer cores and the heavier p block's d shells are correlated, and other cores are frozen. On 14 small reactions of ours, the local approximation was 0.014 eV (0.6% of their mean size) from canonical CCSD(T) on average, and at most 0.04 eV (3%), and bound every complex a little too weakly.", "charges_and_bond_orders": "Charges, Wiberg's bond orders (both in intrinsic atomic orbitals) and frontier levels are ωB97M-V's in SMD. Atoms are numbered by their lines in that point's own structure, and angles are in degrees.", "free_energies": "A free energy adds to each method's energy the zero-point and thermal terms of a rigid rotor and harmonic oscillator, with Grimme's free-rotor entropy for soft modes, at 1 mol/L. Each state is the lowest arrangement that was found for it, with no symmetry number or entropy of conformers, so values are for one bond. Changes of conformer and of hydrogen bonds, the moves of protons away from an intermediate's centre or within the reactants' and products' complexes, and a metal's uptake of water are all taken to be fast.", "barriers_and_rates": "The barrier is the largest rise in free energy along the path, from the separate reactants, their complex, or any intermediate that is reached before that rise's top. B3LYP-D4, with estimated thermal terms, judges which minima off the path are so reached. But where such a minimum seemed deep enough to raise the barrier, and its way in lay within about 30 kJ/mol of that top, ωB97M-V at 25 °C settles it for all methods. Every method's barrier is along the path that is lowest by ωB97M-V, which needn't be its own lowest. Rates are Eyring's, with no tunnelling or recrossing. The continuum is that of pure water at 25 °C at every temperature, which is a rough stand-in for a hot or concentrated bath, and its own entropy is counted in the energy. Bringing molecules together costs a gas's entropy here, so a barrier from the separate reactants probably grows too fast with temperature, by roughly 15 kJ/mol in 100 K, and these rates give no reliable activation energy."}, "known_errors": "These calculations missed their check against measurements, in every method. On 31 measured rates of molecules in water, ωB97M-V's barriers are 13 kJ/mol (17%) off on average, which is over a hundredfold in rate. It orders 49 of 53 clearly different pairs of molecules' rates rightly, but its differences are about as far off as the measured ones are large. Against 19 etch rates of Si, Ge and their compounds, each taken as one site's barrier, it's 27 kJ/mol (30%) off, and orders only 16 of 21 clear pairs rightly, so it doesn't predict selectivities. Its 22 activation energies are 30 kJ/mol (51%) too low on average. No molecule tested an oxidation, fluoride's attack on Si, or any bond of Si or Ge but Si–O, and nothing tested HfO₂, ZrO₂, a low-k film or any III–V compound but AlN. For Si–O bonds, ωB97M-V's barriers are 13 kJ/mol (19%) too high on average for four methylsiloxanes with H₃O⁺ and OH⁻, but 30 (30%) too low against six etch rates of silica. Water's own path also runs in such a bath, so a barrier above water's doesn't mean that this etchant slows the step. In our own tests, three new searches in place of the one, with an earlier and less thorough way of following them up, moved 102 barriers by 4 kJ/mol (6%) on average, 13 of them by over 10, and by at most 26. Converging and vibrating the structures again in a triple-zeta basis on every atom moved 21 smaller cases' barriers by 1.2 kJ/mol (1.4%) on average, and by at most 4. The forces leave out the grid's response. Adding it, on a finer grid, moved 34 structures' free energies by 0.3 kJ/mol on average (0.4% of a typical barrier), and by at most 3.", "separate_reactants": {"about": "The zero of every level is the cluster alone at 1 mol/L, and the etchant together with its waters at 1 mol/L, each in the continuum. The etchant's waters are arranged as in a further search, for forms with fewer hydrogen bonds, whose softer vibrations lower the free energy. ", "cluster": {"centre": "Si6", "centre's_charge": 2.16, "centre's_neighbours": [{"atoms": "Si6–O5", "group": "O(Si), which leaves", "length_ang": 1.58, "bond_order": 0.79, "charge": -1.03, "hydrogen_bonds_accepted": 0}, {"atoms": "Si6–F7", "group": "F", "length_ang": 1.584, "bond_order": 0.66, "charge": -0.57, "hydrogen_bonds_accepted": 0, "angle_from_the_leaving_atom": 112}, {"atoms": "Si6–F8", "group": "F", "length_ang": 1.582, "bond_order": 0.67, "charge": -0.57, "hydrogen_bonds_accepted": 0, "angle_from_the_leaving_atom": 111}, {"atoms": "Si6–F9", "group": "F", "length_ang": 1.584, "bond_order": 0.66, "charge": -0.57, "hydrogen_bonds_accepted": 0, "angle_from_the_leaving_atom": 112}], "highest_filled_eV": -11.769, "lowest_empty_eV": 0.443, "imaginary_modes_counted_as_real_per_cm": ["36i"]}, "etchant_with_its_waters": {"molecules": "OH⁻ + 6 H₂O", "highest_filled_eV": -10.06}}, "mechanism": "associative: the centre takes a new group, and the bond breaks afterwards", "lowest_path_found": [{"point": "the reactants' complex", "molecules": "Si₂H₂O₄F₃⁻ + 7 H₂O", "free_energy_at_25_C_kJ_per_mol": {"ωB97M-V": -22.1, "PBE0-D3(BJ)": -24.3, "r²SCAN-D4": -27.7, "LC-ωPBE-D3(BJ)": -17.4, "ωB97M-V in C-PCM": -22.7}, "energy_without_thermal_terms_by_ωB97M-V_kJ_per_mol": -113.0, "centre": "Si6", "centre's_charge": 2.13, "centre's_neighbours": [{"atoms": "Si6–O5", "group": "O(Si), which leaves", "length_ang": 1.566, "bond_order": 0.84, "charge": -1.02, "hydrogen_bonds_accepted": 0}, {"atoms": "Si6–F7", "group": "F", "length_ang": 1.589, "bond_order": 0.65, "charge": -0.57, "hydrogen_bonds_accepted": 0, "angle_from_the_leaving_atom": 114}, {"atoms": "Si6–F8", "group": "F", "length_ang": 1.59, "bond_order": 0.66, "charge": -0.57, "hydrogen_bonds_accepted": 0, "angle_from_the_leaving_atom": 112}, {"atoms": "Si6–F9", "group": "F", "length_ang": 1.588, "bond_order": 0.66, "charge": -0.57, "hydrogen_bonds_accepted": 0, "angle_from_the_leaving_atom": 113}]}, {"point": "saddle 1", "what": "Between the two ends of its descents, Si6–O16 forms.", "unstable_mode_per_cm": "52i", "that_mode_mostly_changes": ["Si6–O16"], "free_energy_at_25_C_kJ_per_mol": {"ωB97M-V": -21.1, "PBE0-D3(BJ)": -21.3, "r²SCAN-D4": -25.3, "LC-ωPBE-D3(BJ)": -15.7, "ωB97M-V in C-PCM": -25.0}, "energy_without_thermal_terms_by_ωB97M-V_kJ_per_mol": -106.2, "centre": "Si6", "centre's_charge": 2.1, "centre's_neighbours": [{"atoms": "Si6–O5", "group": "O(Si), which leaves", "length_ang": 1.576, "bond_order": 0.81, "charge": -1.02, "hydrogen_bonds_accepted": 0}, {"atoms": "Si6–F7", "group": "F", "length_ang": 1.588, "bond_order": 0.65, "charge": -0.57, "hydrogen_bonds_accepted": 0, "angle_from_the_leaving_atom": 117}, {"atoms": "Si6–F8", "group": "F", "length_ang": 1.588, "bond_order": 0.66, "charge": -0.57, "hydrogen_bonds_accepted": 0, "angle_from_the_leaving_atom": 114}, {"atoms": "Si6–F9", "group": "F", "length_ang": 1.603, "bond_order": 0.63, "charge": -0.58, "hydrogen_bonds_accepted": 0, "angle_from_the_leaving_atom": 108}, {"atoms": "Si6–O16", "group": "OH₂", "length_ang": 2.809, "bond_order": 0.08, "charge": -0.83, "hydrogen_bonds_accepted": 0, "angle_from_the_leaving_atom": 80}]}, {"point": "intermediate 1", "what": "an adduct", "molecules": "Si₂H₄O₅F₃⁻ + 6 H₂O", "free_energy_at_25_C_kJ_per_mol": {"ωB97M-V": -32.6, "PBE0-D3(BJ)": -36.6, "r²SCAN-D4": -40.5, "LC-ωPBE-D3(BJ)": -33.2, "ωB97M-V in C-PCM": -38.1}, "energy_without_thermal_terms_by_ωB97M-V_kJ_per_mol": -123.6, "centre": "Si6", "centre's_charge": 2.03, "centre's_neighbours": [{"atoms": "Si6–O5", "group": "O(Si), which leaves", "length_ang": 1.621, "bond_order": 0.73, "charge": -1.03, "hydrogen_bonds_accepted": 0}, {"atoms": "Si6–F7", "group": "F", "length_ang": 1.631, "bond_order": 0.6, "charge": -0.6, "hydrogen_bonds_accepted": 0, "angle_from_the_leaving_atom": 120}, {"atoms": "Si6–F8", "group": "F", "length_ang": 1.63, "bond_order": 0.6, "charge": -0.6, "hydrogen_bonds_accepted": 0, "angle_from_the_leaving_atom": 117}, {"atoms": "Si6–F9", "group": "F", "length_ang": 1.671, "bond_order": 0.55, "charge": -0.63, "hydrogen_bonds_accepted": 0, "angle_from_the_leaving_atom": 96}, {"atoms": "Si6–O16", "group": "OH₂", "length_ang": 1.877, "bond_order": 0.42, "charge": -0.73, "hydrogen_bonds_accepted": 0, "angle_from_the_leaving_atom": 94}], "imaginary_modes_counted_as_real_per_cm": ["27i"]}, {"point": "saddle 2", "what": "Between the two ends of its descents, H30 moves from O15 to O3 and H32 moves from O16 to O15.", "unstable_mode_per_cm": "786i", "that_mode_mostly_changes": ["O16–H32", "O15–H32", "O3–H30"], "free_energy_at_25_C_kJ_per_mol": {"ωB97M-V": -28.0, "PBE0-D3(BJ)": -36.9, "r²SCAN-D4": -42.7, "LC-ωPBE-D3(BJ)": -32.7, "ωB97M-V in C-PCM": -34.1}, "energy_without_thermal_terms_by_ωB97M-V_kJ_per_mol": -107.1, "centre": "Si6", "centre's_charge": 2.02, "centre's_neighbours": [{"atoms": "Si6–O5", "group": "O(Si), which leaves", "length_ang": 1.638, "bond_order": 0.7, "charge": -1.03, "hydrogen_bonds_accepted": 0}, {"atoms": "Si6–F7", "group": "F", "length_ang": 1.645, "bond_order": 0.58, "charge": -0.61, "hydrogen_bonds_accepted": 0, "angle_from_the_leaving_atom": 117}, {"atoms": "Si6–F8", "group": "F", "length_ang": 1.645, "bond_order": 0.58, "charge": -0.61, "hydrogen_bonds_accepted": 0, "angle_from_the_leaving_atom": 116}, {"atoms": "Si6–F9", "group": "F", "length_ang": 1.689, "bond_order": 0.54, "charge": -0.64, "hydrogen_bonds_accepted": 0, "angle_from_the_leaving_atom": 94}, {"atoms": "Si6–O16", "group": "OH", "length_ang": 1.789, "bond_order": 0.52, "charge": -0.82, "hydrogen_bonds_accepted": 1, "angle_from_the_leaving_atom": 97}], "other_changing_bonds": [{"atoms": "O3–H30", "length_ang": 1.354, "bond_order": 0.3}, {"atoms": "O15–H30", "length_ang": 1.1, "bond_order": 0.54}, {"atoms": "O15–H32", "length_ang": 1.176, "bond_order": 0.45}, {"atoms": "O16–H32", "length_ang": 1.246, "bond_order": 0.39}]}, {"point": "intermediate 2", "what": "an adduct", "molecules": "Si₂H₄O₅F₃⁻ + 6 H₂O", "free_energy_at_25_C_kJ_per_mol": {"ωB97M-V": -84.9, "PBE0-D3(BJ)": -80.5, "r²SCAN-D4": -84.2, "LC-ωPBE-D3(BJ)": -78.4, "ωB97M-V in C-PCM": -87.1}, "energy_without_thermal_terms_by_ωB97M-V_kJ_per_mol": -186.7, "centre": "Si6", "centre's_charge": 1.99, "centre's_neighbours": [{"atoms": "Si6–O5", "group": "O(Si), which leaves", "length_ang": 1.651, "bond_order": 0.68, "charge": -1.03, "hydrogen_bonds_accepted": 0}, {"atoms": "Si6–F7", "group": "F", "length_ang": 1.64, "bond_order": 0.6, "charge": -0.6, "hydrogen_bonds_accepted": 0, "angle_from_the_leaving_atom": 117}, {"atoms": "Si6–F8", "group": "F", "length_ang": 1.733, "bond_order": 0.47, "charge": -0.62, "hydrogen_bonds_accepted": 1, "angle_from_the_leaving_atom": 93}, {"atoms": "Si6–F9", "group": "F", "length_ang": 1.726, "bond_order": 0.47, "charge": -0.62, "hydrogen_bonds_accepted": 1, "angle_from_the_leaving_atom": 91}, {"atoms": "Si6–O14", "group": "OH", "length_ang": 1.659, "bond_order": 0.72, "charge": -0.91, "hydrogen_bonds_accepted": 1, "angle_from_the_leaving_atom": 120}]}, {"point": "saddle 3", "what": "Between the two ends of its descents, Si6–O15 forms.", "unstable_mode_per_cm": "87i", "that_mode_mostly_changes": ["Si6–O15"], "free_energy_at_25_C_kJ_per_mol": {"ωB97M-V": -55.0, "PBE0-D3(BJ)": -46.7, "r²SCAN-D4": -51.7, "LC-ωPBE-D3(BJ)": -49.1, "ωB97M-V in C-PCM": -60.0}, "energy_without_thermal_terms_by_ωB97M-V_kJ_per_mol": -146.7, "centre": "Si6", "centre's_charge": 1.99, "centre's_neighbours": [{"atoms": "Si6–O5", "group": "O(Si), which leaves", "length_ang": 1.697, "bond_order": 0.61, "charge": -1.04, "hydrogen_bonds_accepted": 0}, {"atoms": "Si6–F7", "group": "F", "length_ang": 1.696, "bond_order": 0.53, "charge": -0.64, "hydrogen_bonds_accepted": 0, "angle_from_the_leaving_atom": 164}, {"atoms": "Si6–F8", "group": "F", "length_ang": 1.643, "bond_order": 0.57, "charge": -0.62, "hydrogen_bonds_accepted": 0, "angle_from_the_leaving_atom": 100}, {"atoms": "Si6–F9", "group": "F", "length_ang": 1.68, "bond_order": 0.55, "charge": -0.62, "hydrogen_bonds_accepted": 0, "angle_from_the_leaving_atom": 90}, {"atoms": "Si6–O15", "group": "OH₂", "length_ang": 2.924, "bond_order": 0.06, "charge": -0.81, "hydrogen_bonds_accepted": 0, "angle_from_the_leaving_atom": 85}, {"atoms": "Si6–O16", "group": "OH", "length_ang": 1.705, "bond_order": 0.64, "charge": -0.88, "hydrogen_bonds_accepted": 1, "angle_from_the_leaving_atom": 88}]}, {"point": "intermediate 3", "what": "an adduct", "molecules": "Si₂H₆O₆F₃⁻ + 5 H₂O", "free_energy_at_25_C_kJ_per_mol": {"ωB97M-V": -62.7, "PBE0-D3(BJ)": -49.1, "r²SCAN-D4": -59.9, "LC-ωPBE-D3(BJ)": -55.2, "ωB97M-V in C-PCM": -66.8}, "energy_without_thermal_terms_by_ωB97M-V_kJ_per_mol": -171.2, "centre": "Si6", "centre's_charge": 1.93, "centre's_neighbours": [{"atoms": "Si6–O5", "group": "O(Si), which leaves", "length_ang": 1.706, "bond_order": 0.58, "charge": -1.04, "hydrogen_bonds_accepted": 0}, {"atoms": "Si6–F7", "group": "F", "length_ang": 1.7, "bond_order": 0.52, "charge": -0.64, "hydrogen_bonds_accepted": 0, "angle_from_the_leaving_atom": 172}, {"atoms": "Si6–F8", "group": "F", "length_ang": 1.712, "bond_order": 0.49, "charge": -0.61, "hydrogen_bonds_accepted": 1, "angle_from_the_leaving_atom": 95}, {"atoms": "Si6–F9", "group": "F", "length_ang": 1.722, "bond_order": 0.49, "charge": -0.63, "hydrogen_bonds_accepted": 1, "angle_from_the_leaving_atom": 92}, {"atoms": "Si6–O15", "group": "OH₂", "length_ang": 1.977, "bond_order": 0.35, "charge": -0.7, "hydrogen_bonds_accepted": 0, "angle_from_the_leaving_atom": 87}, {"atoms": "Si6–O16", "group": "OH", "length_ang": 1.74, "bond_order": 0.58, "charge": -0.89, "hydrogen_bonds_accepted": 1, "angle_from_the_leaving_atom": 90}]}, {"point": "saddle 4", "what": "Between the two ends of its descents, H27 moves from O10 to O14 and H32 moves from O16 to O10.", "unstable_mode_per_cm": "747i", "that_mode_mostly_changes": ["O10–H27", "O14–H27"], "free_energy_at_25_C_kJ_per_mol": {"ωB97M-V": -31.5, "PBE0-D3(BJ)": -25.7, "r²SCAN-D4": -41.2, "LC-ωPBE-D3(BJ)": -30.3, "ωB97M-V in C-PCM": -31.6}, "energy_without_thermal_terms_by_ωB97M-V_kJ_per_mol": -127.6, "note": "By ωB97M-V, with the thermal terms, it lies under a neighbouring minimum, and so is no barrier from that side.", "centre": "Si6", "centre's_charge": 1.91, "centre's_neighbours": [{"atoms": "Si6–O5", "group": "O(Si), which leaves", "length_ang": 1.727, "bond_order": 0.55, "charge": -1.04, "hydrogen_bonds_accepted": 0}, {"atoms": "Si6–F7", "group": "F", "length_ang": 1.718, "bond_order": 0.5, "charge": -0.66, "hydrogen_bonds_accepted": 0, "angle_from_the_leaving_atom": 179}, {"atoms": "Si6–F8", "group": "F", "length_ang": 1.757, "bond_order": 0.46, "charge": -0.63, "hydrogen_bonds_accepted": 1, "angle_from_the_leaving_atom": 90}, {"atoms": "Si6–F9", "group": "F", "length_ang": 1.747, "bond_order": 0.47, "charge": -0.64, "hydrogen_bonds_accepted": 1, "angle_from_the_leaving_atom": 92}, {"atoms": "Si6–O15", "group": "OH", "length_ang": 1.768, "bond_order": 0.55, "charge": -0.9, "hydrogen_bonds_accepted": 1, "angle_from_the_leaving_atom": 89}, {"atoms": "Si6–O16", "group": "OH", "length_ang": 1.802, "bond_order": 0.5, "charge": -0.84, "hydrogen_bonds_accepted": 1, "angle_from_the_leaving_atom": 90}], "other_changing_bonds": [{"atoms": "O10–H27", "length_ang": 1.217, "bond_order": 0.41}, {"atoms": "O10–H32", "length_ang": 1.085, "bond_order": 0.56}, {"atoms": "O14–H27", "length_ang": 1.201, "bond_order": 0.43}, {"atoms": "O16–H32", "length_ang": 1.378, "bond_order": 0.28}]}, {"point": "intermediate 4", "what": "an adduct", "molecules": "Si₂H₅O₆F₃²⁻ + H₃O⁺ + 4 H₂O", "free_energy_at_25_C_kJ_per_mol": {"ωB97M-V": -27.9, "PBE0-D3(BJ)": -21.9, "r²SCAN-D4": -35.0, "LC-ωPBE-D3(BJ)": -26.3, "ωB97M-V in C-PCM": -23.2}, "energy_without_thermal_terms_by_ωB97M-V_kJ_per_mol": -130.6, "centre": "Si6", "centre's_charge": 1.91, "centre's_neighbours": [{"atoms": "Si6–O5", "group": "O(Si), which leaves", "length_ang": 1.756, "bond_order": 0.53, "charge": -1.04, "hydrogen_bonds_accepted": 0}, {"atoms": "Si6–F7", "group": "F", "length_ang": 1.726, "bond_order": 0.49, "charge": -0.66, "hydrogen_bonds_accepted": 0, "angle_from_the_leaving_atom": 177}, {"atoms": "Si6–F8", "group": "F", "length_ang": 1.762, "bond_order": 0.46, "charge": -0.62, "hydrogen_bonds_accepted": 1, "angle_from_the_leaving_atom": 89}, {"atoms": "Si6–F9", "group": "F", "length_ang": 1.756, "bond_order": 0.46, "charge": -0.63, "hydrogen_bonds_accepted": 1, "angle_from_the_leaving_atom": 91}, {"atoms": "Si6–O15", "group": "OH", "length_ang": 1.774, "bond_order": 0.54, "charge": -0.9, "hydrogen_bonds_accepted": 1, "angle_from_the_leaving_atom": 92}, {"atoms": "Si6–O16", "group": "OH", "length_ang": 1.757, "bond_order": 0.55, "charge": -0.88, "hydrogen_bonds_accepted": 1, "angle_from_the_leaving_atom": 90}]}, {"point": "saddle 5", "what": "Between the two ends of its descents, H30 moves from O14 to O5.", "unstable_mode_per_cm": "624i", "that_mode_mostly_changes": ["O5–H30", "O14–H30"], "free_energy_at_25_C_kJ_per_mol": {"ωB97M-V": -32.7, "PBE0-D3(BJ)": -26.3, "r²SCAN-D4": -39.0, "LC-ωPBE-D3(BJ)": -29.4, "ωB97M-V in C-PCM": -33.0}, "energy_without_thermal_terms_by_ωB97M-V_kJ_per_mol": -128.3, "note": "By ωB97M-V, with the thermal terms, it lies under a neighbouring minimum, and so is no barrier from that side.", "centre": "Si6", "centre's_charge": 1.92, "centre's_neighbours": [{"atoms": "Si6–O5", "group": "O(Si), which leaves", "length_ang": 1.907, "bond_order": 0.4, "charge": -0.93, "hydrogen_bonds_accepted": 1}, {"atoms": "Si6–F7", "group": "F", "length_ang": 1.724, "bond_order": 0.48, "charge": -0.63, "hydrogen_bonds_accepted": 0, "angle_from_the_leaving_atom": 86}, {"atoms": "Si6–F8", "group": "F", "length_ang": 1.704, "bond_order": 0.51, "charge": -0.65, "hydrogen_bonds_accepted": 0, "angle_from_the_leaving_atom": 174}, {"atoms": "Si6–F9", "group": "F", "length_ang": 1.743, "bond_order": 0.47, "charge": -0.63, "hydrogen_bonds_accepted": 1, "angle_from_the_leaving_atom": 86}, {"atoms": "Si6–O10", "group": "OH", "length_ang": 1.746, "bond_order": 0.57, "charge": -0.9, "hydrogen_bonds_accepted": 1, "angle_from_the_leaving_atom": 91}, {"atoms": "Si6–O15", "group": "OH", "length_ang": 1.739, "bond_order": 0.58, "charge": -0.91, "hydrogen_bonds_accepted": 1, "angle_from_the_leaving_atom": 90}], "other_changing_bonds": [{"atoms": "O5–H30", "length_ang": 1.214, "bond_order": 0.4}, {"atoms": "O14–H30", "length_ang": 1.205, "bond_order": 0.42}]}, {"point": "intermediate 5", "what": "an adduct", "molecules": "Si₂H₆O₆F₃⁻ + 5 H₂O", "free_energy_at_25_C_kJ_per_mol": {"ωB97M-V": -42.9, "PBE0-D3(BJ)": -33.9, "r²SCAN-D4": -41.8, "LC-ωPBE-D3(BJ)": -38.1, "ωB97M-V in C-PCM": -47.0}, "energy_without_thermal_terms_by_ωB97M-V_kJ_per_mol": -143.2, "centre": "Si6", "centre's_charge": 1.95, "centre's_neighbours": [{"atoms": "Si6–O5", "group": "OH(Si), which leaves", "length_ang": 2.116, "bond_order": 0.26, "charge": -0.85, "hydrogen_bonds_accepted": 0}, {"atoms": "Si6–F7", "group": "F", "length_ang": 1.681, "bond_order": 0.53, "charge": -0.64, "hydrogen_bonds_accepted": 0, "angle_from_the_leaving_atom": 82}, {"atoms": "Si6–F8", "group": "F", "length_ang": 1.678, "bond_order": 0.54, "charge": -0.64, "hydrogen_bonds_accepted": 0, "angle_from_the_leaving_atom": 174}, {"atoms": "Si6–F9", "group": "F", "length_ang": 1.718, "bond_order": 0.49, "charge": -0.61, "hydrogen_bonds_accepted": 1, "angle_from_the_leaving_atom": 83}, {"atoms": "Si6–O10", "group": "OH", "length_ang": 1.726, "bond_order": 0.59, "charge": -0.89, "hydrogen_bonds_accepted": 1, "angle_from_the_leaving_atom": 88}, {"atoms": "Si6–O15", "group": "OH", "length_ang": 1.74, "bond_order": 0.58, "charge": -0.9, "hydrogen_bonds_accepted": 1, "angle_from_the_leaving_atom": 87}]}, {"point": "held point 1", "what": "No lower saddle was found for this part, in which Si6–O5 breaks. In its place this is the structure relaxed with O5–Si6 held apart, from which DFT falls to the bonded side when it's let go.", "force_left_on_that_bond_eV_per_ang": 0.08, "free_energy_at_25_C_kJ_per_mol": {"ωB97M-V": -43.7, "PBE0-D3(BJ)": -35.8, "r²SCAN-D4": -40.9, "LC-ωPBE-D3(BJ)": -37.8, "ωB97M-V in C-PCM": -43.8}, "energy_without_thermal_terms_by_ωB97M-V_kJ_per_mol": -138.4, "note": "By ωB97M-V, with the thermal terms, it lies under a neighbouring minimum, and so is no barrier from that side.", "centre": "Si6", "centre's_charge": 2.0, "centre's_neighbours": [{"atoms": "Si6–O5", "group": "OH(Si), which leaves", "length_ang": 3.367, "bond_order": 0, "charge": -0.93, "hydrogen_bonds_accepted": 0}, {"atoms": "Si6–F7", "group": "F", "length_ang": 1.651, "bond_order": 0.57, "charge": -0.61, "hydrogen_bonds_accepted": 0, "angle_from_the_leaving_atom": 67}, {"atoms": "Si6–F8", "group": "F", "length_ang": 1.634, "bond_order": 0.58, "charge": -0.61, "hydrogen_bonds_accepted": 0, "angle_from_the_leaving_atom": 173}, {"atoms": "Si6–F9", "group": "F", "length_ang": 1.722, "bond_order": 0.5, "charge": -0.62, "hydrogen_bonds_accepted": 1, "angle_from_the_leaving_atom": 83}, {"atoms": "Si6–O10", "group": "OH", "length_ang": 1.717, "bond_order": 0.62, "charge": -0.91, "hydrogen_bonds_accepted": 1, "angle_from_the_leaving_atom": 85}, {"atoms": "Si6–O15", "group": "OH", "length_ang": 1.697, "bond_order": 0.65, "charge": -0.88, "hydrogen_bonds_accepted": 1, "angle_from_the_leaving_atom": 76}]}, {"point": "the products' complex", "molecules": "SiH₂O₂F₃⁻ + SiH₄O₄ + 5 H₂O", "free_energy_at_25_C_kJ_per_mol": {"ωB97M-V": -73.1, "PBE0-D3(BJ)": -69.5, "r²SCAN-D4": -73.6, "LC-ωPBE-D3(BJ)": -66.3, "ωB97M-V in C-PCM": -74.2}, "energy_without_thermal_terms_by_ωB97M-V_kJ_per_mol": -175.0, "centre": "Si6", "centre's_charge": 1.99, "centre's_neighbours": [{"atoms": "Si6–O5", "group": "OH(Si), which leaves", "length_ang": 5.161, "bond_order": 0, "charge": -0.94, "hydrogen_bonds_accepted": 0}, {"atoms": "Si6–F7", "group": "F", "length_ang": 1.737, "bond_order": 0.47, "charge": -0.63, "hydrogen_bonds_accepted": 1}, {"atoms": "Si6–F8", "group": "F", "length_ang": 1.694, "bond_order": 0.51, "charge": -0.66, "hydrogen_bonds_accepted": 0}, {"atoms": "Si6–F9", "group": "F", "length_ang": 1.645, "bond_order": 0.59, "charge": -0.61, "hydrogen_bonds_accepted": 0}, {"atoms": "Si6–O15", "group": "OH", "length_ang": 1.667, "bond_order": 0.7, "charge": -0.9, "hydrogen_bonds_accepted": 1}, {"atoms": "Si6–O16", "group": "OH", "length_ang": 1.669, "bond_order": 0.69, "charge": -0.91, "hydrogen_bonds_accepted": 1}]}], "barrier": {"at_25_C_kJ_per_mol": {"ωB97M-V": 57.0, "PBE0-D3(BJ)": 58.6, "r²SCAN-D4": 49.2, "LC-ωPBE-D3(BJ)": 52.1, "ωB97M-V in C-PCM": 63.9}, "range_over_the_methods_kJ_per_mol": 14.7, "that_range_as_percent_of_ωB97M-V's_barrier": 26, "by_ωB97M-V_it_runs": "from intermediate 2 to intermediate 4", "its_parts_by_ωB97M-V_kJ_per_mol": {"energy_in_a_vacuum": 118.7, "the_continuum": -62.6, "zero_point_energy": -4.5, "thermal_enthalpy": -4.1, "minus_T_times_entropy": 9.6}, "the_same_rise_by_the_structures'_B3LYP-D4_kJ_per_mol": 61.5}, "rates": [{"celsius": 25, "barrier_by_ωB97M-V_kJ_per_mol": 57.0, "log10_of_the_rate_per_second_with_1_mol_per_L_of_etchant": {"ωB97M-V": 2.8, "PBE0-D3(BJ)": 2.5, "r²SCAN-D4": 4.2, "LC-ωPBE-D3(BJ)": 3.7, "ωB97M-V in C-PCM": 1.6}}, {"celsius": 80, "barrier_by_ωB97M-V_kJ_per_mol": 58.5, "log10_of_the_rate_per_second_with_1_mol_per_L_of_etchant": {"ωB97M-V": 4.2, "PBE0-D3(BJ)": 4.0, "r²SCAN-D4": 5.4, "LC-ωPBE-D3(BJ)": 4.9, "ωB97M-V in C-PCM": 3.2}}], "net_reaction": {"about": "That bond's reaction with the neutral reagent, between separate molecules in the continuum with no explicit water, each at 1 mol/L but for water, which is pure. Against eight measured equilibria, ωB97M-V's net reactions are 28 kJ/mol (109%) too favourable for the four in which HF replaces a borate's OH, and 6 (47%) off on average for the rest.", "smiles": "O + O[Si](O)(O)O[Si](F)(F)F >> O[Si](F)(F)F + O[Si](O)(O)O", "free_energy_at_25_C_kJ_per_mol": {"ωB97M-V": -0.7, "PBE0-D3(BJ)": -0.2, "r²SCAN-D4": -0.9, "LC-ωPBE-D3(BJ)": 1.0, "CCSD(T)": 1.4, "ωB97M-V in C-PCM": 0.6}, "energy_without_thermal_terms_by_ωB97M-V_kJ_per_mol": 16.5}, "other_saddles_or_held_points": {"about": "These are the structures' own B3LYP-D4 energies, with no thermal terms, above the reactants' complex. None is on the paths above.", "list": [{"between": ["intermediate 5", "intermediate 3"], "is_a_saddle": true, "energy_kJ_per_mol": 0.6, "changing_bonds_ang": ["O–H 1.26", "O–H 1.16", "O–H 1.66"]}]}, "starts_in_the_search": 9191, "series": ["Si–OSi(OH)₃, with OH or F on the centre, in which what changes is the number of F groups on the centre", "SiF–OSi(OH)₃, with F or OSi(OH)₃ on the centre, in which what changes is the number of OSi(OH)₃ groups on the centre", "SiF₃ bound to another Si through O, in which what changes is the group that leaves", "SiF₃ bound to a glass's dopant through O, in which what changes is the group that leaves", "MF₃–OM(OH)₃, in which what changes is the element M", "MF₃–OSi(OH)₃, in which what changes is the element M", "SiF₃–OSi(OH)₃ with each etchant"], "structures_ang": {"the separate cluster": ["O -0.281 1.280 1.276", "Si -0.908 -0.029 0.536", "O -2.305 0.234 -0.246", "O -1.263 -1.268 1.523", "O 0.275 -0.456 -0.522", "Si 1.671 -0.263 -1.237", "F 1.926 1.240 -1.670", "F 1.758 -1.148 -2.545", "F 2.882 -0.685 -0.307", "H -0.795 1.749 1.951", "H -2.367 0.950 -0.896", "H -0.592 -1.604 2.136"], "the reactants' complex": ["O -0.385 -1.213 0.218", "Si 1.169 -1.079 -0.071", "O 1.767 -2.031 -1.265", "O 2.160 -1.366 1.202", "O 1.488 0.509 -0.540", "Si 1.456 1.713 -1.542", "F 0.664 1.409 -2.886", "F 2.916 2.153 -1.992", "F 0.794 3.013 -0.915", "O -1.596 1.144 0.782", "O 0.393 2.183 2.466", "O -1.137 -1.819 2.678", "O -1.846 -1.024 -2.042", "O 0.976 -0.336 3.455", "O 0.266 -1.833 -3.532", "O -2.477 1.712 -1.708", "H -1.355 -1.129 -1.181", "H 1.267 -2.022 -2.122", "H 1.856 -1.009 2.071", "H -0.931 1.617 1.329", "H 0.654 1.320 2.866", "H 1.168 2.466 1.958", "H -0.898 -1.628 1.720", "H -1.997 -1.393 2.815", "H -2.073 -0.069 -2.070", "H -1.160 0.273 0.581", "H 0.149 -0.878 3.342", "H 1.289 -0.496 4.358", "H -0.573 -1.524 -3.094", "H 0.042 -2.686 -3.934", "H -2.113 1.650 -0.787", "H -1.932 2.373 -2.159"], "saddle 1": ["O -0.136 2.422 -0.650", "Si -0.243 0.793 -0.466", "O -0.231 0.298 1.044", "O -1.537 0.300 -1.352", "O 1.056 0.147 -1.295", "Si 2.490 -0.507 -1.274", "F 2.899 -1.317 0.030", "F 2.844 -1.335 -2.581", "F 3.582 0.666 -1.299", "O -3.841 0.157 0.017", "O -1.209 -1.964 -2.862", "O -2.506 0.280 2.388", "O 2.039 3.321 0.745", "O 1.880 1.150 2.393", "O -0.047 -2.328 1.387", "O 0.891 -2.815 -1.189", "H 0.629 2.842 -0.181", "H -3.473 0.237 0.936", "H -2.419 0.261 -0.889", "H -4.395 0.943 -0.105", "H -1.356 -1.116 -2.378", "H -0.887 -1.700 -3.737", "H -1.615 0.332 1.927", "H -2.600 1.120 2.861", "H 2.105 2.555 1.373", "H 2.832 3.262 0.191", "H 2.580 0.490 2.277", "H 1.080 0.772 1.919", "H -0.944 -2.644 1.571", "H -0.138 -1.335 1.284", "H 0.161 -2.570 -1.797", "H 0.509 -2.716 -0.287"], "intermediate 1": ["O -0.217 2.410 -0.547", "Si -0.235 0.766 -0.458", "O -0.272 0.217 1.041", "O -1.512 0.266 -1.383", "O 1.089 0.217 -1.268", "Si 2.276 -0.874 -1.435", "F 3.074 -1.400 -0.114", "F 2.470 -1.533 -2.912", "F 3.485 0.236 -1.748", "O -3.884 0.432 -0.098", "O -1.054 -2.162 -2.533", "O -2.584 0.398 2.296", "O 1.808 3.365 1.055", "O 1.852 0.990 2.422", "O 0.205 -2.329 1.295", "O 1.144 -2.338 -1.117", "H 0.485 2.843 -0.001", "H -3.521 0.473 0.826", "H -2.414 0.338 -0.971", "H -4.315 1.288 -0.240", "H -1.314 -1.264 -2.204", "H -0.918 -2.059 -3.487", "H -1.675 0.361 1.867", "H -2.605 1.238 2.779", "H 1.944 2.537 1.584", "H 2.621 3.470 0.539", "H 2.575 0.406 2.147", "H 1.045 0.649 1.931", "H -0.633 -2.811 1.353", "H -0.044 -1.347 1.265", "H 0.333 -2.359 -1.719", "H 0.792 -2.422 -0.164"], "saddle 2": ["O -0.219 2.239 -0.936", "Si -0.157 0.620 -0.677", "O -0.155 0.263 0.894", "O -1.447 -0.030 -1.479", "O 1.163 0.018 -1.434", "Si 2.285 -1.174 -1.516", "F 3.269 -1.379 -0.215", "F 2.291 -2.051 -2.908", "F 3.466 -0.175 -2.194", "O -3.802 0.393 -0.217", "O -1.062 -2.655 -2.189", "O -2.473 0.706 2.149", "O 1.613 3.637 0.533", "O 1.462 1.705 2.457", "O 0.533 -2.017 1.464", "O 1.270 -2.458 -0.794", "H 0.441 2.791 -0.444", "H -3.434 0.568 0.687", "H -2.342 0.130 -1.076", "H -4.217 1.226 -0.488", "H -1.318 -1.726 -1.969", "H -1.725 -3.210 -1.752", "H -1.576 0.568 1.729", "H -2.456 1.612 2.492", "H 1.676 2.987 1.279", "H 2.484 3.618 0.108", "H 2.272 1.187 2.582", "H 0.867 1.128 1.898", "H -0.241 -2.563 1.678", "H 0.176 -0.994 1.273", "H 0.454 -2.659 -1.321", "H 0.902 -2.307 0.387"], "intermediate 2": ["O 0.537 0.976 1.319", "Si 1.114 1.350 -0.178", "O 2.736 1.468 -0.223", "O 0.606 2.854 -0.555", "O 0.608 0.213 -1.226", "Si -0.606 -0.835 -1.617", "F -0.902 -1.062 -3.214", "F -1.799 0.422 -1.652", "F 0.503 -2.154 -1.711", "O 4.227 -0.743 0.071", "O -3.455 -0.405 0.912", "O -2.112 2.947 -0.796", "O 0.241 -1.640 1.822", "O -1.434 -1.644 -0.428", "O 2.297 -2.660 0.229", "O -2.102 1.814 1.779", "H -1.161 1.539 1.703", "H 3.288 0.646 -0.120", "H -0.366 3.001 -0.647", "H 3.581 -1.492 0.104", "H -2.210 -1.174 -0.029", "H -2.994 0.388 1.290", "H -2.165 2.079 -1.250", "H -2.582 3.583 -1.356", "H 1.043 -2.067 1.448", "H 0.476 0.009 1.564", "H 4.760 -0.905 -0.722", "H -0.430 -1.775 1.115", "H 1.684 -2.557 -0.534", "H 2.550 -3.596 0.242", "H -2.239 2.367 0.982", "H -3.694 -0.947 1.680"], "saddle 3": ["O -0.205 -1.708 1.900", "Si 0.969 -0.636 1.521", "O 0.628 0.811 2.217", "O 2.356 -1.156 2.243", "O 1.116 -0.420 -0.070", "Si 1.932 -1.093 -1.397", "F 2.345 -1.974 -2.786", "F 3.421 -0.438 -1.169", "F 2.096 -2.540 -0.560", "O -0.358 2.022 -1.427", "O 1.038 2.973 0.714", "O -1.990 1.529 2.640", "O -2.222 -1.612 0.111", "O -2.552 1.034 -0.039", "O -0.594 -2.451 -1.968", "O 1.097 0.007 -2.396", "H 1.963 3.101 0.454", "H 0.851 1.628 1.685", "H 2.718 -1.996 1.923", "H -0.561 2.627 -2.156", "H 0.571 2.694 -0.114", "H -2.387 1.273 0.904", "H -0.997 -1.723 1.303", "H -1.054 1.217 2.593", "H -0.704 -1.775 -2.653", "H -3.078 -2.038 0.264", "H -1.783 1.396 -0.539", "H -2.407 -0.633 0.022", "H -1.200 -2.164 -1.247", "H 1.256 -0.112 -3.343", "H -2.444 0.877 3.196", "H 0.176 1.279 -1.826"], "intermediate 3": ["O -0.928 -1.640 2.084", "Si 0.414 -0.773 1.699", "O 0.326 0.694 2.434", "O 1.767 -1.476 2.321", "O 0.527 -0.628 0.104", "Si 1.402 -1.186 -1.250", "F 2.426 -1.578 -2.548", "F 0.351 -2.500 -1.563", "F 2.385 -2.193 -0.259", "O -0.619 2.051 -1.281", "O 1.568 2.291 0.384", "O -2.216 1.572 2.405", "O -2.096 -2.079 -0.360", "O -2.744 0.692 -0.117", "O 2.716 0.235 -0.846", "O 0.518 -0.090 -2.274", "H 2.314 1.045 -0.398", "H 1.213 1.870 1.195", "H 2.269 -1.942 1.625", "H -0.817 2.687 -1.984", "H 0.775 2.370 -0.198", "H -2.473 1.257 1.497", "H -1.465 -1.903 1.300", "H -2.314 2.535 2.375", "H -1.277 -2.272 -0.865", "H -2.732 -2.768 -0.605", "H -2.023 1.178 -0.583", "H -2.533 -0.258 -0.237", "H 3.212 0.549 -1.619", "H 0.829 -0.088 -3.188", "H -0.588 1.087 2.483", "H -0.185 1.263 -1.731"], "saddle 4": ["O -0.644 -1.442 2.239", "Si 0.672 -0.622 1.691", "O 0.586 0.886 2.370", "O 2.045 -1.354 2.238", "O 0.667 -0.507 0.102", "Si 1.504 -1.079 -1.296", "F 2.340 -1.612 -2.699", "F 2.729 0.163 -1.084", "F 2.519 -2.126 -0.334", "O -0.665 1.898 -1.238", "O 1.748 2.357 0.321", "O -2.082 1.586 2.432", "O -1.957 -1.807 -0.180", "O -2.488 0.810 -0.082", "O 0.292 -2.353 -1.480", "O 0.569 0.065 -2.327", "H 2.177 1.598 -0.132", "H 1.047 1.552 1.800", "H 2.489 -1.815 1.496", "H -1.004 2.500 -1.918", "H 0.899 2.435 -0.156", "H -2.399 1.079 0.881", "H -1.264 -1.680 1.511", "H -2.186 2.546 2.516", "H -1.139 -2.030 -0.727", "H -2.648 -2.434 -0.440", "H -1.597 1.360 -0.669", "H -2.329 -0.179 -0.133", "H 0.256 -2.708 -2.378", "H 1.081 0.377 -3.085", "H -1.110 1.422 2.501", "H -0.107 1.113 -1.740"], "intermediate 4": ["O -0.248 -0.529 2.758", "Si 1.011 -0.151 1.740", "O 1.229 1.437 2.073", "O 2.315 -1.051 2.207", "O 0.671 -0.430 0.205", "Si 1.469 -1.048 -1.231", "F 2.329 -1.590 -2.626", "F 2.699 0.203 -1.067", "F 2.506 -2.080 -0.260", "O -0.736 2.048 -1.300", "O -2.447 1.033 2.392", "O 1.844 2.647 -0.282", "O -2.103 -1.748 -0.589", "O -2.593 0.701 -0.154", "O 0.305 -2.378 -1.379", "O 0.465 -0.015 -2.237", "H -1.688 0.446 2.637", "H 1.489 1.984 1.286", "H 2.645 -1.575 1.446", "H -1.078 2.587 -2.029", "H -3.219 0.669 2.852", "H -2.553 0.841 0.860", "H -0.475 -1.466 2.850", "H 2.224 1.813 -0.641", "H -1.163 -1.979 -0.897", "H -2.698 -2.107 -1.264", "H -1.868 1.283 -0.595", "H -2.370 -0.297 -0.350", "H 0.594 -3.154 -0.880", "H 0.761 -0.002 -3.156", "H 0.930 2.647 -0.639", "H -0.247 1.261 -1.731"], "saddle 5": ["O -2.113 -1.482 -1.315", "Si -0.591 -1.795 -0.853", "O -0.522 -3.362 -0.390", "O 0.379 -1.505 -2.165", "O -0.118 -0.851 0.407", "Si 1.516 -1.038 1.373", "F 2.168 -1.641 -0.104", "F 2.993 -1.359 2.160", "F 0.994 -2.661 1.731", "O 0.740 -0.465 2.829", "O 0.083 1.061 -3.156", "O -2.535 0.982 -2.301", "O 0.759 2.324 -0.753", "O -1.233 1.285 0.618", "O 1.969 0.578 0.918", "O -0.613 1.784 3.126", "H -2.318 -0.586 -1.702", "H -1.315 1.653 3.781", "H 1.320 -1.530 -1.910", "H 0.401 -1.187 3.374", "H 0.260 0.113 -2.954", "H 0.404 1.216 -4.057", "H -2.545 1.523 -1.496", "H -1.643 1.138 -2.694", "H 0.628 1.931 -1.643", "H 1.289 1.658 -0.238", "H -1.111 1.574 1.572", "H -0.593 1.843 0.077", "H 2.131 1.136 1.690", "H -0.699 0.206 0.546", "H 0.011 -3.469 0.426", "H -0.095 0.925 3.106"], "intermediate 5": ["O -1.827 -1.980 -0.125", "Si -1.336 -0.579 0.536", "O -2.490 0.568 0.567", "O -0.818 -0.999 2.028", "O -0.088 0.101 -0.332", "Si -0.092 1.658 -1.766", "F 1.037 0.656 -2.506", "F 0.089 2.894 -2.885", "F 1.166 2.292 -0.783", "O -1.355 0.814 -2.586", "O 0.462 0.930 3.313", "O 2.410 1.335 1.454", "O 2.214 -1.143 0.152", "O -1.751 -1.805 -2.790", "O -1.269 2.462 -0.769", "O 1.223 -2.883 1.983", "H -1.844 -2.010 -1.122", "H 0.894 -3.731 1.648", "H -0.390 -0.270 2.569", "H -2.223 1.222 -2.463", "H 1.180 1.142 2.658", "H -0.062 1.743 3.389", "H 2.530 0.428 1.101", "H 1.963 1.788 0.709", "H 2.749 -1.519 -0.562", "H 1.969 -1.892 0.754", "H -1.551 -0.825 -2.789", "H -0.960 -2.228 -3.156", "H -0.873 3.096 -0.155", "H 0.801 -0.352 -0.256", "H -2.183 1.404 0.105", "H 0.423 -2.317 2.079"], "held point 1": ["O -2.062 -2.246 -0.141", "Si -1.191 -0.999 0.469", "O -2.097 0.360 0.431", "O -0.841 -1.411 2.021", "O 0.162 -0.762 -0.411", "Si -0.106 2.081 -2.194", "F 0.738 0.903 -2.985", "F -0.045 3.414 -3.138", "F 1.372 2.457 -1.396", "O -1.542 1.373 -2.815", "O 0.205 0.813 3.117", "O 2.074 1.529 1.223", "O 2.589 -1.171 0.749", "O -2.255 -1.312 -2.755", "O -0.909 2.434 -0.741", "O 1.462 -2.888 2.529", "H -2.241 -2.093 -1.100", "H 1.393 -3.806 2.227", "H -0.496 -0.630 2.539", "H -2.350 1.781 -2.472", "H 0.825 1.150 2.421", "H -0.465 1.505 3.217", "H 2.368 0.608 1.049", "H 1.793 1.865 0.351", "H 3.298 -1.558 0.215", "H 2.322 -1.862 1.409", "H -1.952 -0.369 -2.773", "H -1.632 -1.780 -3.331", "H -0.360 2.872 -0.074", "H 1.057 -0.926 -0.026", "H -1.688 1.164 0.017", "H 0.572 -2.497 2.368"], "the products' complex": ["O -1.524 -1.424 0.003", "Si -1.892 -0.850 -1.486", "O -1.380 0.694 -1.692", "O -3.527 -0.953 -1.533", "O -1.249 -1.749 -2.683", "Si 2.292 1.147 -0.293", "F 1.035 2.208 0.264", "F 3.581 0.188 -0.832", "F 3.297 2.449 -0.282", "O 0.463 0.877 3.166", "O -2.089 0.316 2.137", "O 1.014 -2.203 0.427", "O 1.417 -1.893 -2.357", "O -1.691 2.386 0.346", "O 1.447 0.780 -1.682", "O 2.150 0.200 1.074", "H -0.594 -1.736 0.182", "H -1.591 1.353 -0.969", "H -4.000 -0.458 -2.218", "H 0.497 1.819 3.402", "H -1.921 -0.362 1.446", "H -1.219 0.447 2.571", "H 1.498 -1.398 0.741", "H 0.741 0.409 3.969", "H 1.558 -0.925 -2.221", "H 1.402 -2.236 -1.439", "H -0.717 2.451 0.410", "H -1.929 1.729 1.045", "H 0.483 0.961 -1.684", "H 1.525 0.518 1.766", "H 1.180 -2.894 1.086", "H -0.257 -1.852 -2.666"]}, "run_times": ["search by a learned potential (OrbMol-v2) plus a model of solvation (32 atoms): 686 s on 32 vCPUs (Intel Xeon).", "convergence of saddles, with the descents to their ends, by B3LYP-D4 in C-PCM water, in PySCF, 7 runs (32 atoms): 728 to 1,362 s each on 16 vCPUs (AMD EPYC, Intel Xeon).", "relaxation of the lowest candidates by B3LYP-D4 in C-PCM water, in PySCF, 8 runs (32 atoms): 64 to 1,521 s each on 16 vCPUs (AMD EPYC, Intel Xeon).", "vibrations by B3LYP-D4 in C-PCM water, in PySCF, 13 runs (32 atoms): 991 to 2,739 s each on 32 vCPUs (AMD EPYC, Intel Xeon).", "def2-TZVPD single points in PySCF, in four functionals in SMD water, and in ωB97M-V also in C-PCM and a vacuum, 14 runs (32 atoms): 859 to 1,437 s each on 8 vCPUs (AMD EPYC, Intel Xeon).", "search by a learned potential (OrbMol-v2) plus a model of solvation, 2 runs (12 to 20 atoms): 83 to 803 s each on 16 vCPUs (AMD EPYC, Intel Xeon).", "relaxation of the lowest candidates by B3LYP-D4 in C-PCM water, in PySCF, 5 runs (3 to 20 atoms): 16 to 435 s each on 4 vCPUs (AMD EPYC).", "vibrations by B3LYP-D4 in C-PCM water, in PySCF, 2 runs (12 to 20 atoms): 113 to 323 s each on 16 vCPUs (AMD EPYC).", "search by a learned potential (OrbMol-v2) plus a model of solvation, 3 runs (3 to 9 atoms): 10 to 208 s each on 4 vCPUs (AMD EPYC).", "vibrations by B3LYP-D4 in C-PCM water, in PySCF, 3 runs (3 to 9 atoms): 7 to 62 s each on 4 vCPUs (AMD EPYC).", "def2-TZVPD single points in PySCF, in four functionals in SMD water, and in ωB97M-V also in C-PCM and a vacuum, 5 runs (3 to 20 atoms): 18 to 290 s each on 4 vCPUs (AMD EPYC, Intel Xeon)."]}